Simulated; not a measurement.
{"subject": "A step of wet etching: the Hf–O bond of Hf(OH)₃–OAl(OH)₂(H₂O), attacked in water by HCl, with 3 further water molecules", "context": "The cluster is a free molecule that stands for one site of doped or mixed HfO₂, with no lattice to hold it. A metal starts with at most four neighbours here, fewer than it has in many solids, and so may react far more easily than its film. Its levels include its uptake of water, which is taken to be fast, so they aren't like for like with a nonmetal's. It can take up only the case's own few waters, which it shares with any second metal, so it may still have too few. The etchant is met in hydrochloric acid and the SC-2 clean. Clusters and etchants are crossed systematically, so this needn't be a workable etch, and one step's rate isn't a film's etch rate.", "cluster_smiles": "[OH][Al]([OH])(<-[OH2])[O:2][Hf:1]([OH])([OH])[OH]", "etchant_smiles": "[ClH:3]", "numbered_atoms": "1 is the centre, 2 leaves it, and 3 or an atom like it attacks. Protons on N, O, S and halogens are free to move, so the names are of the starting forms.", "total_charge": 0, "method": {"search": "A learned potential (OrbMol-v2), with a correction for the solvent that we fitted to DFT, searched at random for the complexes, intermediates and saddles, with protons passing directly or by way of the other molecules. It kept only paths on which the named etchant breaks the named bond, though a water may bind the centre too, and which leave the cluster's other bonds whole. So an attack by another of the molecules, on another bond or on a capping group may be faster. It also left out structures with a further bridge to a metal, which can be much lower. Most of that search ran on a quicker network that we taught to copy the potential, which then refined the lowest. A second search tried more of the waters on each metal, and other ways of sharing them and their protons, at the minima and saddles of the likelier paths, and a third did so again at those that then seemed to decide the barrier. DFT converged those that seemed clearly lower, and ωB97M-V chose among them. B3LYP-D4 binds each of a metal's ligands about 10 kJ/mol more weakly than ωB97M-V. That, and its liking for H₃O⁺, were then allowed for in choosing those forms, the paths and the side wells. All structures are closed shells, so no path by way of radicals, or of the solid's own electrons and holes, was searched.", "structures_and_vibrations": "B3LYP-D4 in PySCF, in a C-PCM continuum of water with SMD's radii (but at least 2 Å for metals), then converged the lowest candidates, followed each saddle downhill to both its ends by relaxations in short steps, and gave the vibrations, by differences of its forces. Its basis is def2-SVP on H to F, and def2-TZVP on heavier atoms without the main groups' f functions, with diffuse functions on N, chalcogens and halogens. Every structure, vibration and energy here is from DFT or beyond. ", "energies": "Final energies are single points by PySCF, in the def2-TZVPD basis with density fitting, in SMD's continuum of water at 25 °C, with SMD18's radii for Br and I and at least 2 Å for each metal. Elements past Kr have def2's scalar-relativistic core potentials, and there is no other relativity, no spin–orbit coupling and no counterpoise correction. The second continuum is C-PCM, with 1.2 times the van der Waals radii (1.32 Å for H, and at least 2.4 Å for metals) and no surface tensions. The values in a vacuum are on the same structures. There most ions with two or more negative charges don't bind their last electrons, which only the basis holds in. CCSD(T) is a composite estimate of its basis limit in a vacuum, with ωB97M-V's solvation energy added: Hartree–Fock in quadruple zeta, MP2's correlation extrapolated from triple and quadruple zeta (both by PySCF), and Psi4's DLPNO-CCSD(T) less its local MP2 in triple zeta, with its normal cut-offs, but for a tight one on pairs and looser ones on triples. The bases are jun-cc-pV(n+d)Z for H, B to F and Al to Cl, cc-pwCVnZ for the d block, and aug-cc-pwCVnZ less its highest diffuse shell for the heavier p block, with core potentials from Cu on. The d block's outer cores and the heavier p block's d shells are correlated, and other cores are frozen. On 14 small reactions of ours, the local approximation was 0.014 eV (0.6% of their mean size) from canonical CCSD(T) on average, and at most 0.04 eV (3%), and bound every complex a little too weakly.", "charges_and_bond_orders": "Charges, Wiberg's bond orders (both in intrinsic atomic orbitals) and frontier levels are ωB97M-V's in SMD. Atoms are numbered by their lines in that point's own structure, and angles are in degrees.", "free_energies": "A free energy adds to each method's energy the zero-point and thermal terms of a rigid rotor and harmonic oscillator, with Grimme's free-rotor entropy for soft modes, at 1 mol/L. Each state is the lowest arrangement that was found for it, with no symmetry number or entropy of conformers, so values are for one bond. Changes of conformer and of hydrogen bonds, the moves of protons away from an intermediate's centre or within the reactants' and products' complexes, and a metal's uptake of water are all taken to be fast.", "barriers_and_rates": "The barrier is the largest rise in free energy along the path, from the separate reactants, their complex, or any intermediate that is reached before that rise's top. B3LYP-D4, with estimated thermal terms, judges which minima off the path are so reached. But where such a minimum seemed deep enough to raise the barrier, and its way in lay within about 30 kJ/mol of that top, ωB97M-V at 25 °C settles it for all methods. Every method's barrier is along the path that is lowest by ωB97M-V, which needn't be its own lowest. Rates are Eyring's, with no tunnelling or recrossing. The continuum is that of pure water at 25 °C at every temperature, which is a rough stand-in for a hot or concentrated bath, and its own entropy is counted in the energy. Bringing molecules together costs a gas's entropy here, so a barrier from the separate reactants probably grows too fast with temperature, by roughly 15 kJ/mol in 100 K, and these rates give no reliable activation energy."}, "known_errors": "These calculations missed their check against measurements, in every method. On 31 measured rates of molecules in water, ωB97M-V's barriers are 13 kJ/mol (17%) off on average, which is over a hundredfold in rate. It orders 49 of 53 clearly different pairs of molecules' rates rightly, but its differences are about as far off as the measured ones are large. Against 19 etch rates of Si, Ge and their compounds, each taken as one site's barrier, it's 27 kJ/mol (30%) off, and orders only 16 of 21 clear pairs rightly, so it doesn't predict selectivities. Its 22 activation energies are 30 kJ/mol (51%) too low on average. No molecule tested an oxidation, fluoride's attack on Si, or any bond of Si or Ge but Si–O, and nothing tested HfO₂, ZrO₂, a low-k film or any III–V compound but AlN. For metals, ωB97M-V's barriers are 15 kJ/mol (29%) too low on average for eight exchanges on dissolved Al and Ga. Against nine etch rates of metals' oxides they are 44 (54%) too low, and order only 8 of 14 clear pairs rightly. In our own tests, three new searches in place of the one, with an earlier and less thorough way of following them up, moved 102 barriers by 4 kJ/mol (6%) on average, 13 of them by over 10, and by at most 26. Converging and vibrating the structures again in a triple-zeta basis on every atom moved 21 smaller cases' barriers by 1.2 kJ/mol (1.4%) on average, and by at most 4. The forces leave out the grid's response. Adding it, on a finer grid, moved 34 structures' free energies by 0.3 kJ/mol on average (0.4% of a typical barrier), and by at most 3.", "separate_reactants": {"about": "The zero of every level is the cluster alone at 1 mol/L, and the etchant together with its waters at 1 mol/L, each in the continuum. That leaves out the coming together of Cl⁻ and H₃O⁺ from a dilute bath, whose free energy is +22 kJ/mol by ωB97M-V at 1 mol/L, from three waters round each. Its metal has taken up no more water there, so the other levels include any that it then binds.", "cluster": {"centre": "Hf6", "centre's_charge": 1.89, "centre's_neighbours": [{"atoms": "Hf6–O5", "group": "O(Al), which leaves", "length_ang": 1.938, "bond_order": 1.0, "charge": -0.97, "hydrogen_bonds_accepted": 0}, {"atoms": "Hf6–O7", "group": "OH", "length_ang": 2.0, "bond_order": 0.85, "charge": -0.88, "hydrogen_bonds_accepted": 0, "angle_from_the_leaving_atom": 112}, {"atoms": "Hf6–O8", "group": "OH", "length_ang": 2.037, "bond_order": 0.72, "charge": -0.85, "hydrogen_bonds_accepted": 1, "angle_from_the_leaving_atom": 97}, {"atoms": "Hf6–O9", "group": "OH", "length_ang": 1.994, "bond_order": 0.88, "charge": -0.87, "hydrogen_bonds_accepted": 0, "angle_from_the_leaving_atom": 113}], "highest_filled_eV": -10.752, "lowest_empty_eV": 0.445}, "etchant_with_its_waters": {"molecules": "Cl⁻ + H₃O⁺ + 2 H₂O", "highest_filled_eV": -9.665}}, "mechanism": "direct: no adduct of the new group was found to lie on the path", "lowest_path_found": [{"point": "the reactants' complex", "molecules": "AlHfH₁₂O₉⁺ + Cl⁻ + H₂O", "free_energy_at_25_C_kJ_per_mol": {"ωB97M-V": -103.6, "PBE0-D3(BJ)": -86.3, "r²SCAN-D4": -94.3, "LC-ωPBE-D3(BJ)": -99.7, "ωB97M-V in C-PCM": -130.8}, "energy_without_thermal_terms_by_ωB97M-V_kJ_per_mol": -174.9, "centre": "Hf6", "centre's_charge": 1.76, "centre's_neighbours": [{"atoms": "Hf6–O5", "group": "OH(Al), which leaves", "length_ang": 2.191, "bond_order": 0.43, "charge": -0.87, "hydrogen_bonds_accepted": 0}, {"atoms": "Hf6–O7", "group": "OH₂", "length_ang": 2.269, "bond_order": 0.35, "charge": -0.72, "hydrogen_bonds_accepted": 0, "angle_from_the_leaving_atom": 81}, {"atoms": "Hf6–O8", "group": "OH", "length_ang": 1.986, "bond_order": 0.91, "charge": -0.85, "hydrogen_bonds_accepted": 0, "angle_from_the_leaving_atom": 89}, {"atoms": "Hf6–O9", "group": "OH₂", "length_ang": 2.205, "bond_order": 0.43, "charge": -0.69, "hydrogen_bonds_accepted": 0, "angle_from_the_leaving_atom": 81}, {"atoms": "Hf6–O12", "group": "OH", "length_ang": 1.952, "bond_order": 1.01, "charge": -0.79, "hydrogen_bonds_accepted": 0, "angle_from_the_leaving_atom": 168}, {"atoms": "Hf6–O13", "group": "OH₂", "length_ang": 2.195, "bond_order": 0.43, "charge": -0.69, "hydrogen_bonds_accepted": 0, "angle_from_the_leaving_atom": 89}]}, {"point": "saddle 1", "what": "Between the two ends of its descents, Hf6–Cl10 forms and Hf6–O5 breaks.", "unstable_mode_per_cm": "95i", "that_mode_mostly_changes": ["O5–Hf6"], "free_energy_at_25_C_kJ_per_mol": {"ωB97M-V": -58.7, "PBE0-D3(BJ)": -30.6, "r²SCAN-D4": -47.2, "LC-ωPBE-D3(BJ)": -49.4, "ωB97M-V in C-PCM": -92.7}, "energy_without_thermal_terms_by_ωB97M-V_kJ_per_mol": -137.4, "centre": "Hf6", "centre's_charge": 1.68, "centre's_neighbours": [{"atoms": "Hf6–O5", "group": "OH(Al), which leaves", "length_ang": 2.897, "bond_order": 0.12, "charge": -0.9, "hydrogen_bonds_accepted": 1}, {"atoms": "Hf6–O7", "group": "OH₂", "length_ang": 2.25, "bond_order": 0.38, "charge": -0.72, "hydrogen_bonds_accepted": 0, "angle_from_the_leaving_atom": 71}, {"atoms": "Hf6–O8", "group": "OH", "length_ang": 2.02, "bond_order": 0.81, "charge": -0.86, "hydrogen_bonds_accepted": 0, "angle_from_the_leaving_atom": 71}, {"atoms": "Hf6–O9", "group": "OH₂", "length_ang": 2.287, "bond_order": 0.35, "charge": -0.7, "hydrogen_bonds_accepted": 0, "angle_from_the_leaving_atom": 57}, {"atoms": "Hf6–Cl10", "group": "Cl", "length_ang": 2.781, "bond_order": 0.43, "charge": -0.66, "hydrogen_bonds_accepted": 0, "angle_from_the_leaving_atom": 132}, {"atoms": "Hf6–O11", "group": "OH₂", "length_ang": 2.323, "bond_order": 0.34, "charge": -0.68, "hydrogen_bonds_accepted": 0, "angle_from_the_leaving_atom": 129}, {"atoms": "Hf6–O12", "group": "OH", "length_ang": 2.004, "bond_order": 0.86, "charge": -0.85, "hydrogen_bonds_accepted": 0, "angle_from_the_leaving_atom": 137}, {"atoms": "Hf6–O13", "group": "OH₂", "length_ang": 2.238, "bond_order": 0.4, "charge": -0.71, "hydrogen_bonds_accepted": 0, "angle_from_the_leaving_atom": 74}]}, {"point": "the products' complex", "molecules": "HfH₈O₅Cl⁺ + AlH₄O₄⁻ + H₂O", "free_energy_at_25_C_kJ_per_mol": {"ωB97M-V": -99.1, "PBE0-D3(BJ)": -84.0, "r²SCAN-D4": -92.9, "LC-ωPBE-D3(BJ)": -97.8, "ωB97M-V in C-PCM": -131.4}, "energy_without_thermal_terms_by_ωB97M-V_kJ_per_mol": -165.3, "centre": "Hf6", "centre's_charge": 1.62, "centre's_neighbours": [{"atoms": "Hf6–O5", "group": "OH(Al), which leaves", "length_ang": 4.214, "bond_order": 0, "charge": -0.93, "hydrogen_bonds_accepted": 1}, {"atoms": "Hf6–O7", "group": "OH₂", "length_ang": 2.25, "bond_order": 0.37, "charge": -0.7, "hydrogen_bonds_accepted": 0}, {"atoms": "Hf6–O8", "group": "OH", "length_ang": 1.979, "bond_order": 0.92, "charge": -0.83, "hydrogen_bonds_accepted": 0}, {"atoms": "Hf6–O9", "group": "OH₂", "length_ang": 2.217, "bond_order": 0.41, "charge": -0.73, "hydrogen_bonds_accepted": 0}, {"atoms": "Hf6–Cl10", "group": "Cl", "length_ang": 2.499, "bond_order": 0.73, "charge": -0.53, "hydrogen_bonds_accepted": 0}, {"atoms": "Hf6–O12", "group": "OH", "length_ang": 1.983, "bond_order": 0.92, "charge": -0.83, "hydrogen_bonds_accepted": 0}, {"atoms": "Hf6–O13", "group": "OH₂", "length_ang": 2.204, "bond_order": 0.41, "charge": -0.7, "hydrogen_bonds_accepted": 0}]}], "barrier": {"at_25_C_kJ_per_mol": {"ωB97M-V": 51.6, "PBE0-D3(BJ)": 63.1, "r²SCAN-D4": 53.1, "LC-ωPBE-D3(BJ)": 58.6, "ωB97M-V in C-PCM": 47.4}, "range_over_the_methods_kJ_per_mol": 15.7, "that_range_as_percent_of_ωB97M-V's_barrier": 30, "by_ωB97M-V_it_runs": "from intermediate 1, a side well that is reached more easily than that top, to saddle 1", "its_parts_by_ωB97M-V_kJ_per_mol": {"energy_in_a_vacuum": 21.1, "the_continuum": 18.6, "zero_point_energy": 4.2, "thermal_enthalpy": -5.9, "minus_T_times_entropy": 13.7}, "the_same_rise_by_the_structures'_B3LYP-D4_kJ_per_mol": 77.4}, "rates": [{"celsius": 25, "barrier_by_ωB97M-V_kJ_per_mol": 51.6, "log10_of_the_rate_per_second_with_1_mol_per_L_of_etchant_with_its_parts_together": {"ωB97M-V": 3.8, "PBE0-D3(BJ)": 1.7, "r²SCAN-D4": 3.5, "LC-ωPBE-D3(BJ)": 2.5, "ωB97M-V in C-PCM": 4.5}}, {"celsius": 80, "barrier_by_ωB97M-V_kJ_per_mol": 53.5, "log10_of_the_rate_per_second_with_1_mol_per_L_of_etchant_with_its_parts_together": {"ωB97M-V": 5.0, "PBE0-D3(BJ)": 3.2, "r²SCAN-D4": 4.7, "LC-ωPBE-D3(BJ)": 3.9, "ωB97M-V in C-PCM": 5.6}}], "another_path": {"mechanism": "binding first: the metal takes a new group, beside its waters or in place of one, and the bond breaks afterwards", "points": ["the reactants' complex", {"point": "saddle 2", "what": "Between the two ends of its descents, Hf6–Cl10 forms.", "unstable_mode_per_cm": "64i", "that_mode_mostly_changes": ["Hf6–Cl10"], "free_energy_at_25_C_kJ_per_mol": {"ωB97M-V": -75.3, "PBE0-D3(BJ)": -55.8, "r²SCAN-D4": -66.2, "LC-ωPBE-D3(BJ)": -70.3, "ωB97M-V in C-PCM": -110.3}, "energy_without_thermal_terms_by_ωB97M-V_kJ_per_mol": -144.6, "centre": "Hf6", "centre's_charge": 1.73, "centre's_neighbours": [{"atoms": "Hf6–O5", "group": "OH(Al), which leaves", "length_ang": 2.192, "bond_order": 0.44, "charge": -0.86, "hydrogen_bonds_accepted": 0}, {"atoms": "Hf6–O7", "group": "OH₂", "length_ang": 2.193, "bond_order": 0.46, "charge": -0.69, "hydrogen_bonds_accepted": 0, "angle_from_the_leaving_atom": 76}, {"atoms": "Hf6–O8", "group": "OH₂", "length_ang": 2.207, "bond_order": 0.41, "charge": -0.71, "hydrogen_bonds_accepted": 0, "angle_from_the_leaving_atom": 81}, {"atoms": "Hf6–O9", "group": "OH", "length_ang": 1.992, "bond_order": 0.91, "charge": -0.83, "hydrogen_bonds_accepted": 0, "angle_from_the_leaving_atom": 155}, {"atoms": "Hf6–Cl10", "group": "Cl", "length_ang": 3.248, "bond_order": 0.18, "charge": -0.73, "hydrogen_bonds_accepted": 2, "angle_from_the_leaving_atom": 63}, {"atoms": "Hf6–O12", "group": "OH", "length_ang": 1.991, "bond_order": 0.88, "charge": -0.85, "hydrogen_bonds_accepted": 0, "angle_from_the_leaving_atom": 92}, {"atoms": "Hf6–O13", "group": "OH₂", "length_ang": 2.285, "bond_order": 0.35, "charge": -0.69, "hydrogen_bonds_accepted": 0, "angle_from_the_leaving_atom": 123}]}, {"point": "intermediate 1", "what": "an intermediate with the bond whole, and a new group other than water on the metal", "molecules": "AlHfH₁₀O₈Cl + 2 H₂O", "free_energy_at_25_C_kJ_per_mol": {"ωB97M-V": -110.3, "PBE0-D3(BJ)": -93.7, "r²SCAN-D4": -100.3, "LC-ωPBE-D3(BJ)": -108.0, "ωB97M-V in C-PCM": -140.2}, "energy_without_thermal_terms_by_ωB97M-V_kJ_per_mol": -177.0, "centre": "Hf6", "centre's_charge": 1.63, "centre's_neighbours": [{"atoms": "Hf6–O5", "group": "OH(Al), which leaves", "length_ang": 2.188, "bond_order": 0.43, "charge": -0.84, "hydrogen_bonds_accepted": 0}, {"atoms": "Hf6–O7", "group": "OH₂", "length_ang": 2.225, "bond_order": 0.39, "charge": -0.72, "hydrogen_bonds_accepted": 0, "angle_from_the_leaving_atom": 83}, {"atoms": "Hf6–O8", "group": "OH₂", "length_ang": 2.271, "bond_order": 0.35, "charge": -0.71, "hydrogen_bonds_accepted": 0, "angle_from_the_leaving_atom": 81}, {"atoms": "Hf6–O9", "group": "OH", "length_ang": 1.982, "bond_order": 0.92, "charge": -0.83, "hydrogen_bonds_accepted": 0, "angle_from_the_leaving_atom": 90}, {"atoms": "Hf6–Cl10", "group": "Cl", "length_ang": 2.504, "bond_order": 0.73, "charge": -0.53, "hydrogen_bonds_accepted": 0, "angle_from_the_leaving_atom": 163}, {"atoms": "Hf6–O12", "group": "OH", "length_ang": 1.983, "bond_order": 0.92, "charge": -0.83, "hydrogen_bonds_accepted": 0, "angle_from_the_leaving_atom": 97}]}, {"point": "saddle 3", "what": "Between the two ends of its descents, Hf6–O5 breaks.", "unstable_mode_per_cm": "101i", "that_mode_mostly_changes": ["O5–Hf6"], "free_energy_at_25_C_kJ_per_mol": {"ωB97M-V": -53.8, "PBE0-D3(BJ)": -35.6, "r²SCAN-D4": -46.4, "LC-ωPBE-D3(BJ)": -47.3, "ωB97M-V in C-PCM": -80.2}, "energy_without_thermal_terms_by_ωB97M-V_kJ_per_mol": -137.4, "centre": "Hf6", "centre's_charge": 1.66, "centre's_neighbours": [{"atoms": "Hf6–O5", "group": "OH(Al), which leaves", "length_ang": 2.967, "bond_order": 0.1, "charge": -0.91, "hydrogen_bonds_accepted": 1}, {"atoms": "Hf6–O7", "group": "OH₂", "length_ang": 2.295, "bond_order": 0.34, "charge": -0.71, "hydrogen_bonds_accepted": 0, "angle_from_the_leaving_atom": 66}, {"atoms": "Hf6–O8", "group": "OH", "length_ang": 1.982, "bond_order": 0.91, "charge": -0.83, "hydrogen_bonds_accepted": 0, "angle_from_the_leaving_atom": 80}, {"atoms": "Hf6–O9", "group": "OH₂", "length_ang": 2.258, "bond_order": 0.37, "charge": -0.72, "hydrogen_bonds_accepted": 0, "angle_from_the_leaving_atom": 56}, {"atoms": "Hf6–Cl10", "group": "Cl", "length_ang": 2.548, "bond_order": 0.68, "charge": -0.55, "hydrogen_bonds_accepted": 0, "angle_from_the_leaving_atom": 142}, {"atoms": "Hf6–O12", "group": "OH", "length_ang": 1.997, "bond_order": 0.9, "charge": -0.84, "hydrogen_bonds_accepted": 0, "angle_from_the_leaving_atom": 135}, {"atoms": "Hf6–O13", "group": "OH₂", "length_ang": 2.232, "bond_order": 0.39, "charge": -0.72, "hydrogen_bonds_accepted": 0, "angle_from_the_leaving_atom": 78}]}, "the products' complex"], "barrier_at_25_C_kJ_per_mol": {"ωB97M-V": 56.5, "PBE0-D3(BJ)": 58.1, "r²SCAN-D4": 53.9, "LC-ωPBE-D3(BJ)": 60.7, "ωB97M-V in C-PCM": 59.9}}, "net_reaction": {"about": "That bond's reaction with the neutral reagent, between separate molecules in the continuum with no explicit water, each at 1 mol/L but for water, which is pure. Against eight measured equilibria, ωB97M-V's net reactions are 28 kJ/mol (109%) too favourable for the four in which HF replaces a borate's OH, and 6 (47%) off on average for the rest.", "smiles": "Cl + [OH][Al]([OH])(<-[OH2])[O][Hf]([OH])([OH])[OH] >> [OH][Al]([OH])([OH])<-[OH2] + [OH][Hf]([OH])([OH])[Cl]", "free_energy_at_25_C_kJ_per_mol": {"ωB97M-V": -29.5, "PBE0-D3(BJ)": -29.5, "r²SCAN-D4": -27.3, "LC-ωPBE-D3(BJ)": -26.3, "CCSD(T)": -25.2, "ωB97M-V in C-PCM": -24.8}, "energy_without_thermal_terms_by_ωB97M-V_kJ_per_mol": -14.1}, "other_saddles_or_held_points": {"about": "These are the structures' own B3LYP-D4 energies, with no thermal terms, above the reactants' complex. None is on the paths above.", "list": [{"between": ["the products' complex", "an intermediate with the bond whole, and a new group other than water on the metal"], "is_a_saddle": true, "energy_kJ_per_mol": 59.3, "changing_bonds_ang": ["O–Hf 3.17"]}, {"between": ["intermediate 1", "an intermediate with the bond whole, and a new group other than water on the metal"], "is_a_saddle": true, "energy_kJ_per_mol": 63.3, "changing_bonds_ang": ["O–Hf 2.65", "O–H 1.31", "O–H 1.50", "O–H 1.13", "O–H 1.04"]}]}, "starts_in_the_search": 10852, "series": ["Hf(OH)₃ bound to a metal through O, in which what changes is the group that leaves", "Hf(OH)₃–OAl(OH)₂(H₂O) with each etchant"], "structures_ang": {"the separate cluster": ["O 2.698 0.356 -1.581", "Al 1.727 -0.053 -0.193", "O 2.852 -0.376 1.098", "O 0.810 -1.656 -0.574", "O 0.384 1.002 0.155", "Hf -1.538 0.841 0.334", "O -2.172 1.316 2.171", "O -1.667 -1.161 -0.019", "O -2.551 1.941 -0.985", "H 2.243 0.613 -2.394", "H 2.494 -0.584 1.971", "H 1.171 -2.514 -0.299", "H -0.192 -1.636 -0.383", "H -1.669 1.182 2.987", "H -2.398 -1.590 -0.488", "H -2.192 2.319 -1.800"], "the reactants' complex": ["O -0.559 -1.442 -2.618", "Al -1.393 -0.072 -1.858", "O -1.935 1.189 -2.926", "O -2.677 -0.578 -0.753", "O -0.129 0.462 -0.687", "Hf 0.898 -0.659 0.892", "O -1.223 -1.390 1.234", "O 2.519 0.440 0.559", "O 1.068 -2.117 -0.753", "Cl 1.594 3.022 -1.161", "O 0.711 3.309 1.803", "O 1.602 -1.986 2.137", "O 0.216 0.830 2.354", "H -1.060 -2.098 -3.121", "H -1.363 1.450 -3.660", "H -3.392 -1.139 -1.082", "H 0.445 -1.979 -1.556", "H -1.902 -1.147 0.517", "H 2.473 1.261 0.028", "H 1.095 -3.063 -0.541", "H 0.347 1.304 -0.900", "H 1.021 3.303 0.862", "H 1.461 3.649 2.316", "H -1.328 -2.335 1.425", "H 1.792 -2.794 2.624", "H -0.689 0.767 2.698", "H 0.409 1.813 2.169"], "saddle 1": ["O -2.524 -0.624 -1.137", "Al -2.304 1.067 -0.647", "O -3.779 1.988 -0.480", "O -1.184 1.954 -1.696", "O -1.343 0.811 0.822", "Hf 1.213 -0.533 0.595", "O 1.125 1.145 -0.902", "O 1.283 0.727 2.173", "O -0.505 -1.331 1.877", "Cl 2.677 -1.379 -1.612", "O 3.348 0.381 0.658", "O 2.070 -2.178 1.354", "O -0.182 -1.594 -0.797", "H -2.962 -0.826 -1.975", "H -4.517 1.581 -0.006", "H -1.346 2.016 -2.647", "H -1.160 -0.611 1.639", "H 0.229 1.478 -1.269", "H 0.552 0.774 2.803", "H -0.882 -2.174 1.579", "H -1.126 1.579 1.367", "H 3.697 0.497 1.557", "H 4.017 -0.109 0.150", "H 1.704 0.996 -1.668", "H 2.798 -2.618 0.894", "H 0.241 -1.748 -1.658", "H -1.139 -1.268 -0.972"], "the products' complex": ["O 3.564 -0.726 -1.819", "Al 2.021 -0.513 -1.029", "O 1.525 1.198 -0.886", "O 2.091 -1.273 0.575", "O 0.609 -1.245 -1.806", "Hf -1.850 -0.024 1.391", "O -0.075 1.342 1.177", "O -3.151 -1.512 1.492", "O -1.506 -0.133 -0.797", "Cl -3.445 1.789 0.750", "O -0.743 2.083 -2.103", "O -1.800 0.450 3.315", "O -0.254 -1.540 1.513", "H 3.703 -0.300 -2.676", "H 2.228 1.860 -0.836", "H 2.743 -0.960 1.217", "H -0.726 -0.678 -1.152", "H 0.567 1.325 0.395", "H -3.387 -2.258 0.925", "H -1.424 0.721 -1.304", "H 0.593 -2.208 -1.896", "H 0.159 1.826 -1.784", "H -0.718 1.972 -3.066", "H 0.433 1.572 1.970", "H -1.373 1.133 3.847", "H 0.714 -1.426 1.167", "H -0.496 -2.474 1.422"], "saddle 2": ["O -0.059 -2.831 1.297", "Al 0.168 -1.248 2.025", "O -0.681 -1.178 3.549", "O 1.861 -0.731 2.114", "O -0.476 -0.105 0.788", "Hf 0.047 1.400 -0.717", "O 1.830 1.250 0.551", "O 0.379 -0.431 -1.904", "O 1.294 2.539 -1.773", "Cl -3.006 0.291 -0.760", "O -0.328 -2.837 -1.325", "O -0.916 2.833 0.273", "O -1.233 1.832 -2.560", "H 0.144 -3.635 1.792", "H -0.573 -0.386 4.093", "H 2.267 -0.612 2.984", "H 2.236 2.728 -1.681", "H 1.950 0.478 1.224", "H 0.076 -1.381 -1.675", "H -2.129 1.484 -2.338", "H -1.427 -0.245 0.571", "H -0.251 -2.906 -0.327", "H -1.267 -2.977 -1.521", "H 2.701 1.526 0.230", "H -1.760 2.745 0.737", "H 0.493 -0.376 -2.865", "H -1.338 2.773 -2.781"], "intermediate 1": ["O -0.838 3.137 -1.551", "Al -0.357 1.505 -1.166", "O -1.099 0.377 -2.286", "O 1.405 1.298 -1.016", "O -0.955 1.007 0.471", "Hf -0.285 -0.324 2.072", "O 0.141 -1.716 0.388", "O 1.730 0.520 1.451", "O -0.643 1.108 3.393", "Cl 1.119 -1.752 3.576", "O -1.869 -1.972 -1.311", "O -2.003 -1.288 2.298", "O 2.194 -1.280 -1.264", "H -0.416 3.864 -1.073", "H -0.894 0.443 -3.228", "H 1.741 0.883 0.509", "H 1.978 1.988 -1.380", "H -0.630 -1.903 -0.226", "H 2.531 -0.018 1.555", "H -0.359 2.013 3.571", "H -1.699 1.545 0.786", "H -1.748 -2.670 -1.972", "H -1.628 -1.119 -1.773", "H 0.938 -1.605 -0.202", "H -2.347 -2.074 1.854", "H 2.015 -1.653 -2.140", "H 1.978 -0.316 -1.337"], "saddle 3": ["O -2.556 -0.845 -0.738", "Al -1.996 0.792 -0.367", "O -3.255 2.002 -0.280", "O -0.774 1.353 -1.546", "O -1.024 0.594 1.108", "Hf 1.865 0.004 0.777", "O 1.234 2.059 -0.027", "O 1.877 0.796 2.593", "O 0.345 -1.497 1.506", "Cl 4.021 1.010 -0.135", "O -0.572 -2.609 -0.808", "O 3.021 -1.607 1.021", "O 1.056 -0.552 -1.229", "H -3.202 -0.941 -1.452", "H -4.061 1.789 0.209", "H -1.042 1.747 -2.387", "H -0.431 -0.862 1.535", "H 0.465 1.997 -0.671", "H 1.349 1.535 2.926", "H 0.091 -2.160 0.820", "H -1.093 1.267 1.799", "H -0.766 -3.431 -1.281", "H -1.398 -2.040 -0.836", "H 1.939 2.559 -0.468", "H 3.943 -1.658 0.737", "H 0.564 -1.419 -1.233", "H 0.399 0.117 -1.576"]}, "run_times": ["search by a learned potential (OrbMol-v2) plus a model of solvation (27 atoms): 651 s on 32 vCPUs (AMD EPYC).", "convergence of saddles, with the descents to their ends, by B3LYP-D4 in C-PCM water, in PySCF, 6 runs (27 atoms): 678 to 1,285 s each on 16 vCPUs (AMD EPYC, Intel Xeon).", "relaxation of the lowest candidates by B3LYP-D4 in C-PCM water, in PySCF, 4 runs (27 atoms): 294 to 936 s each on 16 vCPUs (AMD EPYC, Intel Xeon).", "search by a learned potential (OrbMol-v2) plus a model of solvation, 6 runs (11 to 27 atoms): 124 to 1,177 s each on 16 vCPUs (AMD EPYC, Intel Xeon).", "vibrations by B3LYP-D4 in C-PCM water, in PySCF, 7 runs (27 atoms): 590 to 870 s each on 32 vCPUs (AMD EPYC, Intel Xeon).", "def2-TZVPD single points in PySCF, in four functionals in SMD water, and in ωB97M-V also in C-PCM and a vacuum, 10 runs (27 atoms): 596 to 1,394 s each on 8 vCPUs (AMD EPYC, Intel Xeon).", "relaxation of the lowest candidates by B3LYP-D4 in C-PCM water, in PySCF (16 atoms): 334 s on 8 vCPUs (AMD EPYC).", "vibrations by B3LYP-D4 in C-PCM water, in PySCF (16 atoms): 276 s on 16 vCPUs (Intel Xeon).", "relaxation of the lowest candidates by B3LYP-D4 in C-PCM water, in PySCF, 4 runs (2 to 11 atoms): 16 to 324 s each on 4 vCPUs (AMD EPYC).", "vibrations by B3LYP-D4 in C-PCM water, in PySCF, 4 runs (2 to 11 atoms): 7 to 184 s each on 4 vCPUs (AMD EPYC).", "search by a learned potential (OrbMol-v2) plus a model of solvation, 3 runs (2 to 10 atoms): 9 to 229 s each on 4 vCPUs (AMD EPYC).", "def2-TZVPD single points in PySCF, in four functionals in SMD water, and in ωB97M-V also in C-PCM and a vacuum, 5 runs (2 to 16 atoms): 9 to 595 s each on 4 vCPUs (AMD EPYC)."]}